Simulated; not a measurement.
{"formula": "Ba2Ga3Ge", "space_group": "Pmm2", "property": "relaxed structure and formation energy", "method": {"name": "r²SCAN", "program": "dft", "known_error": "On alloys and other crystals with few anions or none in our tests, it missed measured formation enthalpies by 0.05 eV per atom and volumes by 1.5% on average. Its competing phases and elements may have used any of our builds. Put on one zero, their energies agreed within 0.13 meV per atom in nine of ten, but about one magnetic run in fifty ended in another state."}, "notes": ["A learned potential took the relaxation's first steps, and DFT finished it. No distortion of lower symmetry was looked for, except any that an order of spins or orbitals brings, so the crystal may be unstable against one.", "The hull is built from a list of measured and predicted phases of these elements, in the same method. Most of those were relaxed by a learned potential and then loosely by DFT, which in a few left the potential's cell as it was.", "The states at the Fermi level are averaged over about 0.1 eV.", "A label such as Ba1 counts that element's sites, in the structure's order.", "The formation energy is relative to bcc Ba, α-Ga and diamond Ge."], "values": {"formation_energy_eV_per_atom": -0.632, "energy_above_hull_meV_per_atom": 6, "cohesive_energy_eV_per_atom": 3.38, "band_gap_eV": 0.0, "states_at_fermi_level_per_eV_per_atom": 0.45, "unenhanced_sommerfeld_coefficient_mJ_per_K2_per_mol_of_atoms": 1.05, "density_g_per_cm3": 5.44, "volume_Å3_per_atom": 28.31, "magnetic_order": "none", "dimensions_of_bonding": 3, "is_polar": true, "nearest_neighbours_Å": {"Ga–Ga": 2.49, "Ga–Ge": 2.54, "Ba–Ga": 3.57, "Ba–Ge": 3.58}, "neighbours": {"Ba1": "4 Ge at 3.58 Å, 8 Ga (2 at 3.59, 2 at 3.60 and 4 at 3.62 Å) and 6 Ba (2 at 4.32, 2 at 4.38 and 2 at 4.43 Å)", "Ba2": "10 Ga (4 at 3.57, 2 at 3.59 and 4 at 3.62 Å), 2 Ge at 3.59 Å and 6 Ba (2 at 4.32, 2 at 4.38 and 2 at 4.43 Å)", "Ga1": "1 Ga at 2.52 Å, 2 Ge at 2.56 Å and 6 Ba (4 at 3.57 and 2 at 3.60 Å)", "Ga2": "3 Ga (2 at 2.49 and 1 at 2.52 Å) and 6 Ba (2 at 3.59 and 4 at 3.62 Å)", "Ga3": "2 Ga at 2.49 Å, 1 Ge at 2.54 Å and 6 Ba (2 at 3.59 and 4 at 3.62 Å)", "Ge": "3 Ga (1 at 2.54 and 2 at 2.56 Å) and 6 Ba (4 at 3.58 and 2 at 3.59 Å)"}, "lowest_mixture_of_other_formulas": [{"formula": "Ba3Ga4Ge2", "space_group": "C2/m", "share_of_atoms": 0.75, "formation_energy_eV_per_atom": -0.644, "structure_is_from": "Alexandria"}, {"formula": "BaGa2", "space_group": "P6/mmm", "share_of_atoms": 0.25, "formation_energy_eV_per_atom": -0.577, "structure_is_from": "the Materials Project"}], "energy_above_that_mixture_meV_per_atom": -5}, "structure": {"cell": {"a": 4.38, "b": 5.121, "c": 7.573}, "sites": [["Ba", "1a", 0, 0, 0], ["Ba", "1c", 0.5, 0, 0.4921], ["Ga", "1b", 0, 0.5, 0.3343], ["Ga", "1b", 0, 0.5, 0.6668], ["Ga", "1d", 0.5, 0.5, 0.8244], ["Ge", "1d", 0.5, 0.5, 0.1593]], "relaxed_in": "r²SCAN", "before_relaxation": {"source": "a guess, made by putting other elements into a known structure and scaling its cell", "space_group": "Pmm2", "cell": {"a": 4.45, "b": 5.088, "c": 7.664}, "sites": [["Ba", "1a", 0, 0, 0], ["Ba", "1c", 0.5, 0, 0.4908], ["Ga", "1b", 0, 0.5, 0.328], ["Ga", "1b", 0, 0.5, 0.6652], ["Ga", "1d", 0.5, 0.5, 0.8302], ["Ge", "1d", 0.5, 0.5, 0.1596]]}}, "notes_on_the_results": {"notes": ["The crystal lies 6 meV per atom above another structure of this formula, one from OQMD in space group Fmmm. That structure has a formation energy of −0.638 eV per atom and 28.2 Å³ per atom, and is listed with 12 atoms in its primitive cell. On its own mesh of k-points, that structure's gap is zero in r²SCAN.", "No lower state came from starting with parallel or opposed spins."]}, "run_times": {"relaxation_and_ground_state": ["The learned potential PET-MAD, first guess at the structure, which DFT may not use (6 atoms): 7 s on 4 vCPUs (AMD EPYC).", "r²SCAN single point, 10 runs: from 17 s (6 atoms, 180 k-points, light settings) to 81 s (12 atoms, 96 k-points, spin-polarised, light settings) on 4 vCPUs (Intel Xeon), summing to 6.2 min.", "r²SCAN single point (12 atoms, 96 k-points, spin-polarised, light settings): 17 s on 16 vCPUs (Intel Xeon).", "r²SCAN relaxation (6 atoms, 224 k-points, 5 steps): 45 s on 4 vCPUs (Intel Xeon).", "r²SCAN single point with band energies (6 atoms, 252 k-points, bands at 240 k-points): 11 s on 16 vCPUs (Intel Xeon).", "Together these used 36 vCPU-minutes."]}}